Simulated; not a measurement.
{"formula": "BaCu2Se2", "space_group": "Pnma", "property": "point defect", "of": {"defect": "La on Ba's site"}, "method": {"name": "DD-RSH-CAM supercell at one k-point, with the atoms held where r²SCAN left them after a search in PBEsol, and corrected for its size", "program": "VASP 6.6.1, with our DFT code for the band gap and the permittivities, and pydefect 0.10.1 for the correction", "known_error": "Seventeen donors' levels were 0.19 eV from measured ones on average, but the six deeper than 0.1 eV were 0.4 off and the worst 1.7."}, "notes": ["Charges from +1 to −1 were calculated, in a supercell of 60 atoms whose images lie 9.6 Å apart. There, at one mean-value k-point, away from Γ, VASP relaxed ten defect structures with PBEsol, and then, with r²SCAN, the best at each charge that the defect held. A relaxation stops, often at its first step in the second functional, once it is predicted to gain under 4 meV more in the first or 8 meV in the second, and that gain is counted. One that runs out of steps may have up to 50 meV left. The size correction (after Kumagai and Oba) uses a static permittivity of 15.8 to 17.5 by axis.", "Only the nearest neighbours are listed, so longer bonds may be left out.", "The remaining notes are on the crystal's structure and ground state.", "r²SCAN puts Cu's and Ag's filled d levels too high, so such a compound's gap is typically 0.6 to 1.1 eV too narrow, and can close."], "caution": "Some of these results are doubtful; see the notes after them.", "values": {"host_band_gap_eV": 2.1, "stable_charges": null, "transition_levels": [{"charges": "+1/0", "above_valence_band_eV": null, "below_conduction_band_eV": null}]}, "structure": {"cell": {"a": 9.576, "b": 4.198, "c": 10.783}, "sites": [["Ba", "4c", 0.2414, 0.25, 0.1772], ["Cu", "4c", 0.0555, 0.25, 0.8885], ["Cu", "4c", 0.0783, 0.25, 0.4572], ["Se", "4c", 0.341, 0.25, 0.4608], ["Se", "4c", 0.4788, 0.25, 0.8309]], "relaxed_in": "r²SCAN", "starting_structure": "a measured one from the Crystallography Open Database"}, "ground_state": {"method": "r²SCAN", "program": "our DFT code", "energy_above_hull_meV_per_atom": 1, "magnetic_order": "none"}, "notes_on_the_results": {"notes": ["VASP then ran DD-RSH-CAM on three of the defect's structures and on the perfect cell, with the atoms held. Those are the states that were stable in r²SCAN or might become so, with any other spin that lay lowest in PBEsol but that neither of the two could hold, and the hybrid hasn't tested any other charge. The valence-band top is the perfect cell's highest level, moved by r²SCAN's step from its k-point to the true top, and the gap of 2.1 eV is DD-RSH-CAM's by our DFT code. DD-RSH-CAM's share of exact exchange falls from 100% at short range to 11% at long range, which is the inverse of the crystal's electronic permittivity, and is half way between at 0.4 Å. In our tests DD-RSH-CAM gives Cu₂O its measured gap, but makes those of CuCl, CuBr and CuI 0.5 to 0.8 eV too wide.", "The study in r²SCAN has these doubts. At a charge of 0 the electron settles on La, whose empty 4f levels r²SCAN puts too low, so that charge's energy and levels aren't settled. The hybrid ran only on its structures, so a level beside a charge of 0 isn't settled here either.", "As the Fermi level rises through the gap, the defect's charge seems to go from +1 to 0. (+1/0) isn't settled, and came out 1.76 eV above the valence-band top and 0.34 eV below the conduction-band bottom. No negative state was found to be stable in the gap (though the crossing (0/−1) lies only 0.10 eV inside the conduction band).", "Counting from the valence-band top, the study from r²SCAN's energies, in HSE06's gap of 1.7 eV, has (+1/0) at 1.63 eV. That puts (+1/0) 0.05 eV below HSE06's conduction-band bottom. Not all of that study's levels are settled.", "At a charge of +1, it has 7 Se at 3.06 to 3.33 Å and 9 Cu at 3.37 to 3.64 Å, where Ba had 7 Se at 3.20 to 3.41 Å and 9 Cu at 3.40 to 3.66 Å. At a charge of 0, with one unpaired electron and 55% of the atoms' spin on one La, it has 7 Se at 3.04 to 3.35 Å and 9 Cu at 3.34 to 3.64 Å, where Ba had 7 Se at 3.20 to 3.41 Å and 9 Cu at 3.40 to 3.66 Å.", "Where La has a partly filled d or f shell, its levels are less sure, since its structures and spins come from semilocal functionals, and a hybrid too can misplace such a shell. At a charge of −1 the extra electrons spread widely from each of the search's usual starting structures that settled in PBEsol, whose conduction band lies too low. So four distorted starting structures were relaxed again at a k-point where that band lies 0.55 eV higher. None gave a settled structure with those electrons localised in the gap. A DX centre isn't ruled out.", "The remaining notes are on the crystal's structure and ground state.", "An estimate puts this formula's other structure higher. It rests on a stored DFT result in our DFT code's r²SCAN+D3, shifted by a fit to the scale of our DFT code's r²SCAN. Only the shift depends on a structure that a learned potential relaxed."]}, "run_times": {"this_property": ["Our DFT code, r²SCAN DFPT permittivity and Born charges with their ground state (20 atoms, 60 k-points, 220-point k-mesh for the density and further k-points of its own for the field's response): 8.2 min on 16 vCPUs (AMD EPYC).", "Our DFT code, RPA@r²SCAN dielectric matrix at one q-point with its ground state (20 atoms, 2 k-points, 1,808 empty bands, 150 eV screening cutoff): 67 s on 16 vCPUs (AMD EPYC).", "Our DFT code, DD-RSH-CAM single point (20 atoms, 63 k-points): 4.5 min on 32 vCPUs (AMD EPYC).", "Our DFT code, r²SCAN single point (20 atoms, 24 k-points): 17 s on 4 vCPUs (AMD EPYC).", "Our DFT code, HSE06 single point (20 atoms, 63 k-points): 2.5 min on 32 vCPUs (AMD EPYC).", "Our DFT code, r²SCAN single point with band energies (20 atoms, 63 k-points, bands at 4 k-points): 33 s on 4 vCPUs (AMD EPYC).", "Our DFT code, r²SCAN DFPT Γ-point phonons, permittivity and Born charges with their ground state (20 atoms, 60 k-points, 220-point k-mesh for the density and further k-points of its own for the field's response): 11 min on 16 vCPUs (AMD EPYC).", "pydefect, finite-size charge corrections, 12 runs: 2 to 4 s each on 4 vCPUs, summing to 31 s.", "Its runs, timed or not, include those on the perfect crystal, and the semilocal search for the defect's structures."]}}